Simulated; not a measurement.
{"formula": "CsTl2SbBr6", "space_group": "R3", "property": "refractive index and optical absorption", "method": {"name": "r²SCAN+rVV10 by independent particles, moved to HSE06's gap, without excitons, local fields, phonons or spin–orbit coupling", "program": "dft", "known_error": "In our tests on 54 crystals with direct gaps over 1.2 eV, it missed the refractive index measured below the gap by 3% on average, while Abbe numbers were about a quarter too high, and absorption near the edge was often only half the measured."}, "notes": ["If p, d or f levels of Tl and Sb form a band edge, spin–orbit coupling mixes them, which can brighten a weak or forbidden transition, though not one that parity forbids.", "The onsets share the error of HSE06's gap. In our tests on ten halides of Tl or Pb, HSE06 without spin–orbit coupling missed the measured gap by 0.3 eV on average, either way.", "In our tests on five halides of Tl or Pb, HSE06's gap with the coupling was 0.4 to 1.0 eV narrower than the measured one.", "Coordinates of k are in the reciprocal axes of the conventional cell.", "The remaining notes are on the crystal's structure and ground state.", "Without spin–orbit coupling, the gap in r²SCAN+rVV10 of a halide of Tl or Pb is typically about 10% too narrow.", "With spin–orbit coupling a gap in r²SCAN+rVV10 is usually too narrow, so it needn't be nearer the real one than the gap without."], "caution": "Some of these results are doubtful; see the notes after them.", "structure": {"cell": {"a": 8.277, "c": 20.14}, "sites": [["Cs", "3a", 0, 0, 0], ["Tl", "3a", 0, 0, 0.2067], ["Tl", "3a", 0, 0, 0.7358], ["Sb", "3a", 0, 0, 0.5256], ["Br", "9b", 0.0636, 0.3698, 0.1147], ["Br", "9b", 0.0886, 0.7041, 0.2801]], "relaxed_in": "r²SCAN+rVV10", "starting_structure": "a calculated one from the Alexandria database"}, "values": {"refractive_index_at_long_wavelengths": 2.06, "electronic_permittivity": 4.24, "refractive_index_at_589_nm": 2.18, "refractive_index_at_589_nm_by_polarisation": {"across c": 2.18, "along c": 2.16}, "birefringence_at_long_wavelengths": 0.018, "birefringence_at_589_nm": 0.021, "abbe_number": 12, "onset_of_direct_absorption_at_1_per_μm_eV": 3.55, "onset_above_band_gap_eV": 0.06, "onset_of_direct_absorption_at_10_per_μm_eV": 3.6, "direct_absorption_at_589_nm_per_μm": 0, "efficiency_of_an_ideal_solar_cell_0.5_μm_thick_by_direct_absorption_percent": 1.0}, "ground_state": {"method": "r²SCAN+rVV10", "program": "dft", "energy_above_hull_meV_per_atom": 87, "magnetic_order": "none"}, "notes_on_the_results": {"notes": ["Every transition is moved up by 0.44 eV, which makes the least direct gap 3.55 eV, as in HSE06. The band gap in HSE06 is 3.49 eV, and without phonons nothing is absorbed between the two.", "The transition across r²SCAN+rVV10's least direct gap, at the zone-boundary point k = (0, 0, 1.5), is weak: its Kane energy 2|p|²/m is 0.83 eV, as a mean over polarisations (0.00 across c and 2.5 along c). The first transition at that point whose mean Kane energy is 1 eV or more lies 0.24 eV higher. But absorption is strong just above that gap, so the transition across the least direct gap doesn't describe the edge.", "Up to 11 eV, the mean ε₂, smoothed by 0.1 eV, has peaks of 5.4 at 4.0 eV, 9.1 at 5.7 eV and 3.3 at 9.6 eV.", "Spin–orbit coupling, which is left out, narrows the least direct gap by 0.32 eV, and may move the onsets by as much. A solar cell's efficiency could be far from this one."]}, "run_times": {"this_property": ["HSE06 single point with band energies (10 atoms, 16 k-points, bands at 3 k-points): 36 s on 16 vCPUs (Intel Xeon).", "r²SCAN+rVV10 single point with independent-particle optics (10 atoms, 50 k-points, 113 bands, k·p interpolation between the k-points): 66 s on 4 vCPUs (Intel Xeon).", "r²SCAN+rVV10 single point with independent-particle optics (10 atoms, 50 k-points, 1 k-point for the optics, 27 empty bands): 55 s on 4 vCPUs (Intel Xeon).", "Together these used 18 vCPU-minutes."]}}